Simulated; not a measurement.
{"formula": "TbMgInCl6", "space_group": "P-31c", "property": "refractive index and optical absorption", "method": {"name": "r²SCAN+rVV10 by independent particles, moved to HSE06's gap, without excitons, local fields, phonons or spin–orbit coupling", "program": "our DFT code", "known_error": "We have no test with 4f electrons held in the core, and in our tests on 54 other crystals with direct gaps over 1.2 eV, it missed the refractive index measured below the gap by 3% on average."}, "notes": ["The 4f electrons of Tb are held in the core, so every transition from or to them is missing, and the real crystal can absorb light below these onsets.", "Spin–orbit coupling, which is left out, may lower the onsets.", "The onsets rest on HSE06's gap, which is too narrow in such halides, and leave out excitons, which lower a real edge and so take back part of that error. In our tests on five, that gap lay from 1.5 eV under the measured edge of absorption to 0.3 above it.", "The remaining notes are on the crystal's structure and ground state.", "Tb is calculated as trivalent, with its 4f electrons held in the core, so their moment and levels are left out. Its PAW file is pslibrary's, regenerated with an added f projector that was set by agreement with VASP.", "The gap in r²SCAN+rVV10 is usually too narrow, but the 4f levels that are left out, above all Pr's and Tb's, can really lie inside a wide gap, and make the real one narrower still."], "values": {"refractive_index_at_long_wavelengths": 1.81, "electronic_permittivity": 3.27, "refractive_index_at_589_nm": 1.86, "refractive_index_at_589_nm_by_polarisation": {"across c": 1.85, "along c": 1.86}, "birefringence_at_long_wavelengths": 0.001, "birefringence_at_589_nm": 0.001, "abbe_number": 24, "onset_of_direct_absorption_at_1_per_μm_eV": 4.64, "onset_above_band_gap_eV": 0.17, "onset_of_direct_absorption_at_10_per_μm_eV": 4.77, "direct_absorption_at_589_nm_per_μm": 0, "efficiency_of_an_ideal_solar_cell_0.5_μm_thick_by_direct_absorption_percent": 0.0}, "structure": {"cell": {"a": 6.733, "c": 13.316}, "sites": [["Tb", "2c", "1/3", "2/3", 0.25], ["Mg", "2d", "2/3", "1/3", 0.25], ["In", "2b", 0, 0, 0], ["Cl", "12i", 0.0157, 0.383, 0.6394]], "relaxed_in": "r²SCAN+rVV10", "starting_structure": "a calculated one from the Alexandria database"}, "ground_state": {"method": "r²SCAN+rVV10", "program": "our DFT code", "energy_above_hull_meV_per_atom": 42, "magnetic_order_without_4f_moments": "none"}, "notes_on_the_results": {"notes": ["Every transition is moved up by 0.62 eV, which makes the least direct gap 4.47 eV, as in HSE06. That is also its band gap.", "The transition across r²SCAN+rVV10's least direct gap, at Γ, is weak: its Kane energy 2|p|²/m is 0.26 eV, as a mean over polarisations (0.00 across c and 0.79 along c). The first transition at that point whose mean Kane energy is 1 eV or more lies 0.20 eV higher.", "The polarisations' onsets lie close together: their spread, from where one reaches 1 per μm to where all do, is 0.07 eV.", "Up to 11 eV, the mean ε₂, smoothed by 0.1 eV, has peaks of 3.5 at 5.0 eV, 2.6 at 5.9 eV and 4.2 at 6.9 eV."]}, "run_times": {"this_property": ["Our DFT code, HSE06 single point with band energies (18 atoms, 12 k-points, bands at 5 k-points): 2.2 min on 16 vCPUs (Intel Xeon).", "Our DFT code, r²SCAN+rVV10 single point with independent-particle optics (18 atoms, 48 k-points, 178 bands, k·p interpolation between the k-points): 1.9 min on 4 vCPUs (Intel Xeon).", "Our DFT code, r²SCAN+rVV10 single point with independent-particle optics (18 atoms, 48 k-points, 1 k-point for the optics, 55 empty bands): 65 s on 4 vCPUs (Intel Xeon).", "Together these used 48 vCPU-minutes."]}}